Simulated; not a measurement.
{"formula": "MoSe2", "space_group": "R3m", "property": "point defect", "of": {"defect": "W on Mo's site"}, "method": {"name": "HSE06 supercell at one k-point, with the atoms held where r²SCAN+rVV10 left them after a search in PBEsol, and corrected for its size", "program": "VASP 6.6.1, with our DFT code for the band gap and the permittivities, and pydefect 0.10.1 for the correction", "known_error": "This sort of defect wasn't checked systematically, but donors' levels deeper than 0.1 eV were 0.3 eV from measured ones on average, and anion vacancies' 0.5 eV."}, "notes": ["Charges from +2 to 0 were calculated, in a supercell of 48 atoms whose images lie 10.1 Å apart. There, at one mean-value k-point, away from Γ, VASP relaxed eight defect structures with PBEsol, and then, with r²SCAN+rVV10, the best at each charge that the defect held. A relaxation stops, often at its first step in the second functional, once it is predicted to gain under 4 meV more in the first or 8 meV in the second, and that gain is counted. One that runs out of steps may have up to 50 meV left. The size correction (after Kumagai and Oba) uses a static permittivity of 6.9 to 16.4 by axis.", "VASP then ran HSE06 on one of the defect's structures and on the perfect cell, with the atoms held. Those are the states that were stable in r²SCAN or might become so, and the hybrid hasn't tested any other charge. The valence-band top is the perfect cell's highest level, moved by r²SCAN's step from its k-point to the true top, and the gap of 1.4 eV is HSE06's by our DFT code.", "Only the nearest neighbours are listed, so longer bonds may be left out."], "caution": "Some of these results are doubtful; see the notes after them.", "values": {"host_band_gap_eV": 1.41, "stable_charges": [0], "further_charges_may_be_stable": true, "transition_levels": []}, "structure": {"cell": {"a": 3.308, "c": 19.602}, "sites": [["Mo", "3a", 0, 0, 0], ["Se", "3a", 0, 0, 0.2489], ["Se", "3a", 0, 0, 0.4178]], "relaxed_in": "r²SCAN+rVV10", "starting_structure": "a calculated one from the Open Quantum Materials Database"}, "ground_state": {"method": "r²SCAN+rVV10", "program": "our DFT code", "energy_above_hull_meV_per_atom": 0, "magnetic_order": "none"}, "notes_on_the_results": {"notes": ["The defect is neutral at every Fermi level, with no level found in the gap. No positive state was found to be stable in the gap. No negative state was found to be stable in the gap.", "Counting from the valence-band top, the study from r²SCAN+rVV10's energies, in the same gap, has no level in the gap.", "At a charge of 0, it has 6 Se at 2.53 Å, where Mo had 6 Se at 2.53 Å.", "Where W has a partly filled d or f shell, its levels are less sure, since its structures and spins are r²SCAN's, and a hybrid too can misplace such a shell. No run was made at a negative charge, since the search stops where PBEsol shows no level of the defect's own for more electrons, so such a state isn't ruled out.", "The remaining notes are on the crystal's structure and ground state.", "At its size, the gap in r²SCAN+rVV10 is typically 20 to 40% too narrow, by our tests, and can be under half the real one."]}, "run_times": {"this_property": ["Our DFT code, r²SCAN single point, 2 runs (3 atoms): 2 s (196 k-points) and 3 s (722 k-points) on 4 vCPUs (AMD EPYC).", "Our DFT code, r²SCAN single point with band energies, 4 runs (3 atoms): from 3 s (196 k-points, bands at 19 k-points) to 4 s (432 k-points, bands at 4 k-points) on 4 vCPUs (AMD EPYC), summing to 14 s.", "Our DFT code, HSE06 single point with band energies (3 atoms, 256 k-points, bands at 4 k-points): 20 s on 16 vCPUs (AMD EPYC).", "Our DFT code, r²SCAN DFPT Γ-point phonons, permittivity and Born charges with their ground state (3 atoms, 256 k-points, 256-point k-mesh for the density and further k-points of its own for the field's response): 13 s on 4 vCPUs (AMD EPYC).", "pydefect, finite-size charge corrections, 3 runs: 2 to 3 s each on 4 vCPUs (AMD EPYC), summing to 7 s.", "Its runs, timed or not, include those on the perfect crystal, and the semilocal search for the defect's structures."]}}